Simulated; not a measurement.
{"formula": "MgCrSe2", "space_group": "P4/mmm", "property": "band gap", "method": {"name": "HSE06, without phonons or spin–orbit coupling", "program": "dft", "known_error": "In our tests HSE06 left no gap in two magnets that are measured to have one of about 1 eV or more."}, "notes": ["The calculation keeps the crystal's symmetry, so it could miss a gap that needs orbitals or charges to order, or atoms to pair.", "The remaining notes are on the crystal's structure and ground state.", "Without a U, r²SCAN can turn an insulating sulfide or selenide with moments into a metal, as r²SCAN did GaV₄S₈ in our tests, though most such metals had no gap in HSE06 either.", "r²SCAN can give a metal moments that are too large, or that the real one lacks, and can choose the wrong order.", "r²SCAN puts the magnetic metals Cr, Fe and Co too low in energy beside many of their compounds, so this crystal's energy above the hull may be too high."], "caution": "The crystal's structure or ground state is in some doubt; see the notes after the results.", "structure": {"cell": {"a": 3.815, "c": 5.395}, "sites": [["Mg", "1a", 0, 0, 0], ["Cr", "1d", 0.5, 0.5, 0.5], ["Se", "1b", 0, 0, 0.5], ["Se", "1c", 0.5, 0.5, 0]], "relaxed_in": "r²SCAN", "starting_structure": "a calculated one from the Alexandria database"}, "values": {"band_gap_eV": 0.0}, "ground_state": {"method": "r²SCAN", "program": "dft", "energy_above_hull_meV_per_atom": 27, "band_gap_eV": 0.0, "magnetic_order": "antiferromagnetic"}, "notes_on_the_results": {"notes": ["The remaining notes are on the crystal's structure and ground state.", "The Cr ions lie on a symmetry axis and, by a rough count from the net moment, may have their d level partly filled, and no run started from a Jahn–Teller distortion that alternates from ion to ion. So r²SCAN could have missed a gap that needs such a distortion, or an order of the orbitals or charges."]}, "run_times": {"this_property": ["HSE06 single point with band energies (8 atoms, 5×5×5 k-mesh, bands at 3 k-points, spin-polarised): 4.0 min on 16 vCPUs (AMD EPYC).", "PBEsol+U single point, 6 runs (8 atoms, 3×3×3 k-mesh, spin-polarised): 4 to 8 s each on 4 vCPUs (AMD EPYC), summing to 32 s.", "PBEsol+U search for the lowest filling of the orbitals (8 atoms, 3×3×3 k-mesh, spin-polarised, light settings): 25 s on 4 vCPUs (AMD EPYC).", "HSE06 single point with band energies (8 atoms, 5×5×5 k-mesh, bands at 3 k-points, spin-polarised): 44 s on 16 vCPUs (AMD EPYC).", "Together these used 80 vCPU-minutes."]}}